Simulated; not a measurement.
{"material": "amorphous Si₈₉N₆H₅ at 2.215 g/cm³", "family": "covalent amorphous films", "design": {"base": "Si", "second": "N", "second_percent": 6, "third": "H", "third_percent": 5, "fourth": null, "fourth_percent": 0, "packing": 94}, "nominal_atomic_percent": {"H": 5.0, "N": 6.0, "Si": 89.0}, "method": "One cell of this glass, which learned potentials quenched from the melt and DFT then relaxed. One cell's values scatter about the glass's. Springs hindered gas molecules from forming while it was hot, and where there is Si they also hinder any O from bonding to C or H. The density is an input. So fast a quench leaves far more dangling bonds than a real film has, and the composition may really crystallise or unmix. VASP then calculated the cells in r²SCAN+rVV10 at one k-point, without spin. A cell counts as relaxed if no force is over 0.15 eV/Å. A learned potential proposes how the ions follow a strain or a field, and directions in which it slides are pinned. That can leave one cell's modulus a fifth too high. The moduli are Voigt's averages, an upper bound. Neighbours are counted within 0.4 Å of the sum of their covalent radii but not across four-membered rings, and their means are over the atoms other than hydrogen. The mean bond length averages each kind of bond's median, and leaves out bonds to hydrogen. The formation energy is from the elements' crystals and molecules, whose runs had their own cutoff and k-meshes, with no correction. The electrons' responses are plain r²SCAN's. The spectrum is of independent electrons on a finer mesh, with the empty bands raised by HSE06's shift. The index is at 633 nm, from ε∞ in a finite field, with that spectrum's dispersion. A defect's absorption can pull a cell's index below √ε∞.", "check_against_measurements": {"summary": "Against measurements on deposited films, at their measured densities, this method's mean error, and its root-mean-square error in a change, were: Young's modulus 15% high and 31% (9 cases, and 4 with no value); index 31% high and 76% (10 cases, and 7 with no value); dielectric constant κ 4% low and 23% (13 cases, and 1 with no value). Over amorphous materials of all sorts, they were 1% high and 2% for 50 bond lengths, and 1% high and 13% for 53 coordination numbers. The index did no better than predicting no change. No formation energy or thermal conductivity was compared.", "properties": {"Young's modulus": {"bar": "missed, with an error in a change of 31%, against a bar of 22% and 143% for predicting no change", "least_change_taken_as_resolved": "37%"}, "dielectric constant κ": {"bar": "missed, with an error in a change of 23%, against a bar of 15% and 40% for predicting no change", "least_change_taken_as_resolved": "27%"}, "mean bond length": {"bar": "missed, with an error in a change of 2.7% among films, against a bar of 2% and 22% for predicting no change", "least_change_taken_as_resolved": "4%"}, "mean coordination number": {"bar": "missed, with an error in a change of 13% (15% among films), against a bar of 10% and 69% for predicting no change", "least_change_taken_as_resolved": "17%"}}, "failed": {"refractive index": "an error in a change of 76%, against a bar of 3.5% and 18% for predicting no change"}}, "atoms_in_the_cell": {"H": 5, "N": 7, "Si": 93}, "density_g_per_cm3": 2.215, "youngs_modulus_gpa": 105.837, "mean_coordination": 3.93, "mean_bond_length_angstrom": 2.312, "formation_energy_ev_per_atom": 0.171, "pressure_gpa": -2.023, "bulk_modulus_gpa": 64.13, "shear_modulus_gpa": 43.201, "failures": [], "structure_from_the_learned_potential": {"cubic_cell_side_angstrom": 12.673, "positions_angstrom": {"H": [[12.463, 1.954, 10.869], [8.402, 5.945, 7.813], [12.363, 6.697, 5.858], [1.059, 7.977, 8.988], [2.069, 11.945, 4.622]], "N": [[5.125, 4.501, 6.404], [0.557, 3.488, 8.343], [6.17, 4.878, 0.176], [5.394, 5.807, 3.984], [3.058, 4.283, 4.418], [6.329, 0.989, 0.447], [5.823, 3.034, 4.072]], "Si": [[0.35, 10.475, 6.745], [10.527, 6.545, 3.192], [1.175, 12.119, 11.856], [9.932, 4.163, 7.991], [7.411, 6.972, 7.339], [7.513, 9.044, 8.354], [7.819, 4.87, 0.842], [5.297, 1.346, 4.208], [5.208, 6.171, 6.959], [4.779, 1.267, 6.505], [2.443, 5.956, 4.549], [1.831, 8.655, 12.074], [5.402, 12.135, 7.805], [3.396, 3.438, 10.068], [1.84, 2.296, 8.651], [4.596, 0.958, 0.232], [4.025, 7.062, 8.784], [3.743, 0.502, 2.465], [5.617, 10.331, 2.975], [4.465, 11.647, 11.447], [1.08, 6.558, 6.406], [10.088, 12.246, 5.542], [10.782, 4.464, 11.281], [1.705, 7.155, 2.68], [1.922, 8.844, 6.225], [5.936, 3.242, 7.289], [10.633, 11.51, 9.817], [7.418, 0.177, 8.751], [8.895, 8.828, 1.152], [8.237, 3.088, 6.544], [1.665, 12.647, 9.587], [2.833, 10.663, 0.106], [9.072, 12.021, 3.48], [10.167, 9.976, 2.83], [7.052, 8.713, 10.601], [8.987, 0.892, 7.151], [5.88, 8.974, 4.851], [7.14, 5.901, 3.963], [10.728, 1.12, 8.717], [1.915, 2.938, 4.642], [9.834, 9.667, 8.43], [3.287, 6.705, 12.008], [8.797, 5.623, 11.548], [2.552, 5.64, 9.926], [6.74, 12.243, 3.798], [7.848, 7.726, 5.203], [5.267, 7.231, 10.744], [7.538, 3.561, 4.26], [4.482, 4.944, 0.743], [11.235, 0.278, 0.731], [1.309, 3.089, 0.775], [0.19, 10.951, 9.006], [11.836, 2.902, 7.433], [11.982, 0.706, 4.733], [7.08, 10.299, 1.108], [10.765, 10.033, 6.277], [7.811, 1.248, 12.217], [0.691, 5.26, 8.52], [7.401, 2.108, 10.119], [0.142, 1.508, 12.256], [9.993, 8.459, 4.613], [0.494, 8.857, 10.07], [12.104, 4.641, 0.841], [8.395, 6.725, 2.146], [12.626, 0.023, 2.6], [6.588, 10.708, 11.574], [8.898, 3.255, 2.375], [5.725, 9.945, 7.022], [9.655, 2.827, 9.919], [11.688, 11.05, 12.027], [4.518, 7.073, 4.889], [9.218, 1.062, 1.559], [12.204, 3.049, 4.967], [9.114, 7.971, 11.573], [3.351, 10.779, 2.467], [7.114, 12.604, 1.581], [12.603, 10.318, 2.69], [1.831, 9.278, 3.728], [1.203, 12.426, 5.746], [1.722, 1.652, 2.628], [2.481, 1.572, 6.517], [6.469, 5.262, 11.126], [3.626, 9.259, 7.932], [11.195, 5.791, 9.309], [12.539, 9.106, 0.642], [8.349, 12.045, 10.756], [3.654, 11.421, 9.23], [12.258, 6.936, 1.636], [4.795, 4.317, 4.67], [10.865, 8.078, 9.907], [10.993, 4.191, 3.08], [5.702, 3.585, 9.613], [3.446, 3.053, 12.395]]}}, "structure_relaxed_by_dft": {"cubic_cell_side_angstrom": 12.673, "positions_angstrom": {"H": [[12.483, 2.033, 10.923], [8.337, 5.974, 7.948], [12.356, 6.648, 5.849], [1.101, 7.959, 8.996], [2.121, 11.941, 4.626]], "N": [[5.161, 4.516, 6.379], [0.545, 3.476, 8.349], [6.131, 4.937, 0.191], [5.402, 5.772, 3.912], [3.059, 4.247, 4.437], [6.351, 1.093, 0.477], [5.829, 3.011, 4.074]], "Si": [[0.367, 10.449, 6.733], [10.581, 6.548, 3.211], [1.171, 12.129, 11.856], [9.896, 4.158, 8.013], [7.399, 6.996, 7.378], [7.5, 9.091, 8.349], [7.826, 4.821, 0.84], [5.306, 1.324, 4.235], [5.206, 6.194, 6.912], [4.769, 1.283, 6.518], [2.427, 5.914, 4.55], [1.83, 8.676, 12.057], [5.361, 12.092, 7.74], [3.372, 3.427, 10.114], [1.816, 2.272, 8.677], [4.625, 0.992, 0.248], [4.051, 7.032, 8.738], [3.759, 0.486, 2.475], [5.645, 10.319, 2.951], [4.441, 11.68, 11.44], [1.077, 6.518, 6.397], [10.104, 12.199, 5.591], [10.746, 4.421, 11.266], [1.778, 7.092, 2.643], [1.92, 8.808, 6.196], [5.931, 3.255, 7.307], [10.706, 11.532, 9.762], [7.386, 0.111, 8.625], [8.895, 8.802, 1.147], [8.223, 3.1, 6.567], [1.671, 12.645, 9.596], [2.835, 10.669, 0.103], [9.09, 12.002, 3.527], [10.163, 9.954, 2.858], [7.057, 8.804, 10.597], [9.005, 0.89, 7.14], [5.895, 8.941, 4.808], [7.163, 5.89, 3.934], [10.728, 1.113, 8.722], [1.916, 2.901, 4.668], [9.835, 9.678, 8.46], [3.31, 6.759, 11.896], [8.772, 5.607, 11.55], [2.57, 5.641, 9.887], [6.732, 12.248, 3.746], [7.856, 7.668, 5.226], [5.309, 7.263, 10.68], [7.544, 3.551, 4.288], [4.408, 5.059, 0.601], [11.225, 0.312, 0.746], [1.292, 3.099, 0.848], [0.209, 10.942, 8.993], [11.808, 2.904, 7.434], [11.972, 0.682, 4.738], [7.139, 10.356, 1.112], [10.778, 9.994, 6.308], [7.839, 1.623, 12.32], [0.694, 5.248, 8.512], [7.339, 1.966, 10.04], [0.166, 1.52, 12.288], [9.999, 8.427, 4.641], [0.505, 8.844, 10.055], [12.076, 4.628, 0.866], [8.462, 6.674, 2.13], [12.632, 12.672, 2.613], [6.575, 10.801, 11.591], [8.89, 3.219, 2.421], [5.705, 9.911, 6.969], [9.6, 2.792, 9.914], [11.666, 11.098, 12.02], [4.527, 7.046, 4.822], [9.261, 0.997, 1.74], [12.209, 3.028, 4.98], [9.098, 7.961, 11.559], [3.368, 10.768, 2.455], [7.185, 12.67, 1.553], [12.595, 10.296, 2.698], [1.842, 9.234, 3.701], [1.219, 12.402, 5.734], [1.729, 1.622, 2.662], [2.469, 1.553, 6.552], [6.457, 5.265, 11.11], [3.629, 9.22, 7.918], [11.189, 5.775, 9.293], [12.527, 9.119, 0.623], [8.206, 12.333, 10.777], [3.65, 11.397, 9.208], [12.277, 6.937, 1.614], [4.807, 4.301, 4.654], [10.86, 8.065, 9.909], [10.974, 4.183, 3.11], [5.665, 3.545, 9.637], [3.407, 3.064, 12.46]]}}, "run_times": ["melt and quenches on learned NEPs in LAMMPS, and an anneal on PET-MAD-S 1.6, 6 runs (101 to 107 atoms): 4,284 to 4,506 s each on 4 vCPUs (AMD EPYC).", "r²SCAN+rVV10 relaxation in VASP, 6 runs (101 to 107 atoms): 505 to 1,239 s each on 16 vCPUs (AMD EPYC, Intel Xeon).", "r²SCAN response to a field in VASP, with no result, 2 runs: 87 to 3,022 s each on 16 vCPUs (AMD EPYC, Intel Xeon).", "r²SCAN+rVV10 elastic constants in VASP, 6 runs (101 to 107 atoms): 752 to 1,705 s each on 16 vCPUs (AMD EPYC, Intel Xeon).", "HSE06 levels in VASP, 4 runs (101 to 107 atoms): 102 to 146 s each on 16 vCPUs (AMD EPYC, Intel Xeon).", "r²SCAN optical spectrum in VASP, 4 runs (101 to 107 atoms): 632 to 1,274 s each on 16 vCPUs (AMD EPYC, Intel Xeon).", "r²SCAN response to a field in VASP, 2 runs (101 to 107 atoms): 2,324 to 2,885 s each on 16 vCPUs (AMD EPYC).", "r²SCAN+rVV10 force constants in VASP, 2 runs (101 to 107 atoms): 810 to 882 s each on 16 vCPUs (AMD EPYC)."]}